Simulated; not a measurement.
{"series": "Capture at the levels of N_C–O_C in 4H-SiC", "what_changes": "the charge", "about": "These values are gathered from the members' own records, and the series may have further members that aren't given here. A pair of members is compared in the methods that have both. The methods disagree on it if two put it in opposite orders, each by more than any stated margin, and it's otherwise too close to tell if one is within that margin. Signs are counted likewise. A percentage is null where the mean size is within the margin. Agreement between methods doesn't show that they're right.", "quantities": [{"quantity": "the level above the valence band, in eV", "methods_and_checks": ["DFT, in supercells of 120 to 224 sites, with the screened hybrid HSE06, r²SCAN with 1/ε∞ of exact exchange (DD-r²SCAN), the middle-range hybrid HISS and plain r²SCAN. Each has its own band edges and its own curves, along the line between the two charges' minima. A small v is a vacancy. HSE06's levels passed their lab check, missing 55 measured ones, mostly in Si, Ge and GaN, by 0.13 eV on average (10% of the gap), while HISS's and r²SCAN's failed it. HSE06's differences within a host missed by 0.14 eV, nearly their own mean size, its only three in oxides were about 0.4 eV too shallow, and no gate oxide or silicon nitride was checked."], "members": [{"member": "(+3/+2)", "note": "It lies on the hexagonal site of C and the hexagonal site of C. Its own record has further notes.", "HSE06": 1.66, "DD-r²SCAN": 1.73, "HISS": 1.94, "r²SCAN": 1.23}, {"member": "(+2/+1)", "note": "It lies on the hexagonal site of C and the hexagonal site of C. Its own record has further notes.", "HSE06": 1.78, "HISS": 2.2, "r²SCAN": 1.45}, {"member": "(+1/0)", "note": "It lies on the hexagonal site of C and the quasi-cubic site of C. 0 is never the stable charge. Its own record has further notes.", "HSE06": 2.92, "HISS": 3.25, "r²SCAN": 2.46}]}, {"quantity": "the mean of the two charges' relaxation energies, in eV", "methods_and_checks": ["DFT, in supercells of 120 to 224 sites, with the screened hybrid HSE06, r²SCAN with 1/ε∞ of exact exchange (DD-r²SCAN), the middle-range hybrid HISS and plain r²SCAN. Each has its own band edges and its own curves, along the line between the two charges' minima. A small v is a vacancy. These missed their lab check: 20 in HSE06, mostly in GaN, were too large by 0.17 eV on average (53% of their mean), as an offset and not a factor, though changes within a host were good to 28%."], "members": [{"member": "(+3/+2)", "note": "It lies on the hexagonal site of C and the hexagonal site of C. Its own record has further notes.", "HSE06": 0.8, "DD-r²SCAN": 0.88, "HISS": 0.94, "r²SCAN": 0.78}, {"member": "(+2/+1)", "note": "It lies on the hexagonal site of C and the hexagonal site of C. Its own record has further notes.", "HSE06": 0.85, "DD-r²SCAN": 0.91, "HISS": 0.95, "r²SCAN": 0.84}, {"member": "(+1/0)", "note": "It lies on the hexagonal site of C and the quasi-cubic site of C. 0 is never the stable charge. Its own record has further notes. HSE06's, DD-r²SCAN's, HISS's and r²SCAN's rest on an extended curve."}]}, {"quantity": "the classical barrier to capturing a hole, in eV, where the level is in the gap and the curves give one under 2.5", "methods_and_checks": ["DFT, in supercells of 120 to 224 sites, with the screened hybrid HSE06, r²SCAN with 1/ε∞ of exact exchange (DD-r²SCAN), the middle-range hybrid HISS and plain r²SCAN. Each has its own band edges and its own curves, along the line between the two charges' minima. A small v is a vacancy. These missed their lab check: half of 16 in HSE06 were 0.12 to 2.3 eV where the measured activation energy is under 0.09, so a high one doesn't show that the real capture is slow."], "members": [{"member": "(+3/+2)", "note": "It lies on the hexagonal site of C and the hexagonal site of C. Its own record has further notes.", "r²SCAN": 0.01}, {"member": "(+2/+1)", "note": "It lies on the hexagonal site of C and the hexagonal site of C. Its own record has further notes. r²SCAN's rests on an extended curve.", "r²SCAN": 0.02}, {"member": "(+1/0)", "note": "It lies on the hexagonal site of C and the quasi-cubic site of C. 0 is never the stable charge. Its own record has further notes. HSE06's is not found, as the level stops moving."}]}]}